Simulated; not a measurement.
{"series": "Capture at the (+2/+1) level of Ca_Ga in wurtzite GaN, alone and with a neighbouring defect", "what_changes": "the neighbour", "about": "These values are gathered from the members' own records, and the series may have further members that aren't given here. A pair of members is compared in the methods that have both. The methods disagree on it if two put it in opposite orders, each by more than any stated margin, and it's otherwise too close to tell if one is within that margin. Signs are counted likewise. A percentage is null where the mean size is within the margin. Agreement between methods doesn't show that they're right.", "quantities": [{"quantity": "the level above the valence band, in eV", "methods_and_checks": ["DFT, in supercells of 120 to 224 sites, with the screened hybrid HSE06, r²SCAN with 1/ε∞ of exact exchange (DD-r²SCAN), the middle-range hybrid HISS and plain r²SCAN. Each has its own band edges and its own curves, along the line between the two charges' minima. A small v is a vacancy. HSE06's levels passed their lab check, missing 55 measured ones, mostly in Si, Ge and GaN, by 0.13 eV on average (10% of the gap), while HISS's and r²SCAN's failed it. HSE06's differences within a host missed by 0.14 eV, nearly their own mean size, its only three in oxides were about 0.4 eV too shallow, and no gate oxide or silicon nitride was checked."], "members": [{"member": "Ca_Ga–v_Ga", "note": "Its own record has further notes. It's outside the gap in r²SCAN. The search for starts, in HSE06 or r²SCAN, met a state well under its own lowest Ca_Ga–v_Ga(+2), at this charge or another, in which the host had rearranged further or another defect had formed. That state wasn't taken as a start. The search for starts, in HSE06 or r²SCAN, met a state well under its own lowest Ca_Ga–v_Ga(+1), at this charge or another, in which the host had rearranged further or another defect had formed. That state wasn't taken as a start.", "DD-r²SCAN": 0.71, "HISS": 0.89, "r²SCAN": -0.13}, {"member": "Ca_Ga–v_N", "DD-r²SCAN": 1.09, "HISS": 1.29, "r²SCAN": 0.32}]}, {"quantity": "the mean of the two charges' relaxation energies, in eV", "methods_and_checks": ["DFT, in supercells of 120 to 224 sites, with the screened hybrid HSE06, r²SCAN with 1/ε∞ of exact exchange (DD-r²SCAN), the middle-range hybrid HISS and plain r²SCAN. Each has its own band edges and its own curves, along the line between the two charges' minima. A small v is a vacancy. These missed their lab check: 20 in HSE06, mostly in GaN, were too large by 0.17 eV on average (53% of their mean), as an offset and not a factor, though changes within a host were good to 28%."], "members": [{"member": "Ca_Ga–v_Ga", "note": "Its own record has further notes. r²SCAN's rests on an extended curve.", "DD-r²SCAN": 0.7, "HISS": 0.79, "r²SCAN": 0.42}, {"member": "Ca_Ga–v_N", "DD-r²SCAN": 0.88, "HISS": 0.94, "r²SCAN": 0.77}]}, {"quantity": "the classical barrier to capturing an electron, in eV, where the level is in the gap and the curves give one under 2.5", "methods_and_checks": ["DFT, in supercells of 120 to 224 sites, with the screened hybrid HSE06, r²SCAN with 1/ε∞ of exact exchange (DD-r²SCAN), the middle-range hybrid HISS and plain r²SCAN. Each has its own band edges and its own curves, along the line between the two charges' minima. A small v is a vacancy. These missed their lab check: half of 16 in HSE06 were 0.12 to 2.3 eV where the measured activation energy is under 0.09, so a high one doesn't show that the real capture is slow."], "members": [{"member": "Ca_Ga–v_Ga", "note": "Its own record has further notes. HSE06's is not found, as the level stops moving. DD-r²SCAN's and HISS's rest on an extended curve. In HSE06 the carrier moves to other atoms on the way to the conduction band, and the curves follow it."}, {"member": "Ca_Ga–v_N", "note": "DD-r²SCAN's, HISS's and r²SCAN's rest on an extended curve."}]}, {"quantity": "the classical barrier to capturing a hole, in eV, where the level is in the gap and the curves give one under 2.5", "methods_and_checks": ["DFT, in supercells of 120 to 224 sites, with the screened hybrid HSE06, r²SCAN with 1/ε∞ of exact exchange (DD-r²SCAN), the middle-range hybrid HISS and plain r²SCAN. Each has its own band edges and its own curves, along the line between the two charges' minima. A small v is a vacancy. These missed their lab check: half of 16 in HSE06 were 0.12 to 2.3 eV where the measured activation energy is under 0.09, so a high one doesn't show that the real capture is slow."], "members": [{"member": "Ca_Ga–v_Ga", "note": "Its own record has further notes.", "DD-r²SCAN": 0.0, "HISS": 0.0}, {"member": "Ca_Ga–v_N", "DD-r²SCAN": 0.02, "HISS": 0.05, "r²SCAN": 0.06}]}]}